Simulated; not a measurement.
{"formula": "V6WCr2", "space_group": "P-1", "property": "electric field gradients and quadrupole couplings", "method": {"name": "r²SCAN", "program": "dft", "known_error": "In our tests on 74 crystals, none a known magnet or with a U, 83 quadrupole couplings lay typically 10% from the measured ones, but small ones can be far off, and in four salts with nearly degenerate d orbitals Fe's Mössbauer splittings were mostly 1.6 to 3 times too large."}, "notes": ["The gradients are for atoms at rest. Vzz is the tensor's principal value of largest size. A coupling is the size of eQVzz/h, for the isotope's tabulated quadrupole moment Q (Stone, IAEA, INDC(NDS)-0833, 2021). A site's number counts its element's sites in the structure's order.", "Spin–orbit coupling is left out, which can move the gradients at and beside W. In our tests it moved some heavy elements' by next to nothing, and Bi's in Bi₂Se₃ by over half.", "We haven't compared a gradient at W with measurement, so the known error doesn't cover it.", "The gradients are those of the magnetic state, whose order, uneven filling of the orbitals or slight distortion can give a site a gradient or an asymmetry that the structure's symmetry forbids. Where it makes a site's atoms differ, the largest is given. An NQR line leaves out the hyperfine field of that order, which would split it.", "The remaining notes are on the crystal's structure and ground state.", "r²SCAN puts the magnetic metals Cr, Fe and Co too low in energy beside many of their compounds, so one that has been made can seem unstable, most of all where that element is among its competing phases."], "caution": "Some of these results are doubtful; see the notes after them.", "values": {"sites": {"V1": {"Vzz_1e21_V_per_m2": -0.6, "asymmetry": 0.44, "Vzz_axis": "along its bonds to V and W", "isotope": "51V", "quadrupole_coupling_size_MHz": 0.759, "highest_NQR_line_MHz": 0.159}, "V2": {"Vzz_1e21_V_per_m2": 0.49, "asymmetry": 0.52, "Vzz_axis": "at 86° to its shortest bond (to V)", "isotope": "51V", "quadrupole_coupling_size_MHz": 0.615, "highest_NQR_line_MHz": 0.128}, "V3": {"Vzz_1e21_V_per_m2": -0.92, "asymmetry": 0.38, "Vzz_axis": "at 89° to its shortest bond (to Cr)", "isotope": "51V", "quadrupole_coupling_size_MHz": 1.15, "highest_NQR_line_MHz": 0.244}, "W": {"Vzz_1e21_V_per_m2": 2.62, "asymmetry": 0.88}, "Cr": {"Vzz_1e21_V_per_m2": -0.55, "asymmetry": 0.93, "isotope": "53Cr", "quadrupole_coupling_size_MHz": 1.99, "highest_NQR_line_MHz": 1.13}}}, "structure": {"cell": {"a": 2.594, "b": 6.535, "c": 7.258, "alpha": 79.74, "beta": 89.47, "gamma": 82.36}, "sites": [["V", "2i", 0.217, 0.3387, 0.1139], ["V", "2i", 0.3251, 0.0018, 0.6599], ["V", "2i", 0.4471, 0.6602, 0.229], ["W", "1a", 0, 0, 0], ["Cr", "2i", 0.1122, 0.6651, 0.5548]], "relaxed_in": "r²SCAN", "starting_structure": "a calculated one from the Alexandria database"}, "ground_state": {"method": "r²SCAN", "program": "dft", "energy_above_hull_meV_per_atom": 41, "magnetic_order": "antiferromagnetic"}, "notes_on_the_results": {"notes": ["By Löwdin's projections, V1's d orbitals hold 4.00 electrons, and dxy + dx²−y² − (dxz + dyz)/2 − dz² is −0.04, with z along the axis of Vzz; V2's d orbitals hold 4.00 electrons, and dxy + dx²−y² − (dxz + dyz)/2 − dz² is +0.08, with z along the axis of Vzz; V3's d orbitals hold 3.99 electrons, and dxy + dx²−y² − (dxz + dyz)/2 − dz² is +0.02, with z along the axis of Vzz. These counts move charge from anions to cations, so they compare only between sites with like neighbours, and to about 0.03 electron. A positive imbalance makes Vzz more positive, but uneven p orbitals, which aren't counted, often outweigh it.", "At W and Cr, a coarser mesh of k-points may change the gradient by up to a quarter, or by 0.04 × 10²¹ V/m² where it is small.", "Where the asymmetry is near 1, Vzz's sign and axis say little.", "The remaining notes are on the crystal's structure and ground state.", "Only some starts reach its moments, and DFT often gives such a metal moments that the real one lacks, so this one's may not be real."]}, "run_times": {"this_property": ["r²SCAN single point with electric field gradients, 2 runs (18 atoms, spin-polarised): 2.4 min (440 k-points) and 4.3 min (924 k-points) on 16 vCPUs (AMD EPYC).", "r²SCAN single point (18 atoms, 420 k-points, spin-polarised): 3.2 min on 16 vCPUs (AMD EPYC).", "Together these used 2.6 vCPU-hours."]}}